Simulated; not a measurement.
{"formula": "CuMoO3F2", "space_group": "P2_1/m", "property": "Bader charges", "method": {"name": "r²SCAN+U (U = 3 eV on Cu and 2.7 eV on Mo), with Bader's analysis of the density", "program": "our DFT code", "known_error": "In our tests on over 100 crystals, our DFT code's and VASP's mean charges of an element differed by 0.01 e in the median, and by about 0.3 e at most, in perchlorates, where our DFT code's match a calculation with all the electrons."}, "notes": ["Sites are numbered by element in the order of the structure's list, and are given only where an element's atoms differ by 0.05 e or more.", "A Bader charge is not an oxidation state: in a salt it's usually smaller, and in an alloy it also counts how the atoms share the space.", "Our own script averages the atoms' charges, and gives any maximum of the density on a bond between two like atoms of a non-metal or metalloid to those atoms.", "The remaining notes are on the crystal's structure and ground state.", "In our tests on ten oxides and oxychlorides of divalent Cu, the gap in r²SCAN with a U missed measured ones by 0.4 eV on average, and was from 1.0 too narrow to 0.4 too wide.", "r²SCAN+U can choose the wrong magnetic order, or give one to a crystal that really has none."], "structure": {"cell": {"a": 3.651, "b": 9.64, "c": 5.239, "beta": 105.89}, "sites": [["Cu", "2a", 0, 0, 0], ["Mo", "2e", 0.2177, 0.25, 0.5303], ["O", "2e", 0.7489, 0.25, 0.6228], ["O", "4f", 0.1275, 0.1108, 0.313], ["F", "4f", 0.3447, 0.1085, 0.8594]], "relaxed_in": "r²SCAN+U (U = 3 eV on Cu and 2.7 eV on Mo)", "starting_structure": "a calculated one from the Open Quantum Materials Database"}, "values": {"mean_charges_e": {"Cu": 1.42, "Mo": 2.96, "O": -0.97, "F": -0.74}, "charges_of_unlike_sites_e": {"O1": -1.07, "O2": -0.93}, "mean_basin_volumes_Å3": {"Cu": 9.8, "Mo": 8.8, "O": 14.8, "F": 12.9}}, "ground_state": {"method": "r²SCAN+U", "program": "our DFT code", "energy_above_hull_meV_per_atom": 0, "magnetic_order": "antiferromagnetic"}, "run_times": {"this_property": ["Our DFT code, r²SCAN+U single point with Bader charges (28 atoms, 108 k-points, spin-polarised): 89 s on 16 vCPUs (AMD EPYC)."]}}